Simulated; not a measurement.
{"formula": "Ca3As2P", "space_group": "P-62m", "property": "lattice thermal conductivity", "of": {"temperature_K": 600}, "method": {"name": "the phonons' Boltzmann equation with three-phonon, four-phonon and isotope scattering, and wave-like tunnelling between branches, on forces from r²SCAN+rVV10", "program": "The DFT code, phono3py 4.13 and FourPhonon 1.3, with our own scripts for the force constants", "known_error": "In our test of r²SCAN near 300 K on 44 crystals that are bonded in three dimensions, it lay typically 13% above single crystals' measured values and 50% above polycrystals', and one in ten was off by a factor of 2."}, "notes": ["The crystal is taken as perfectly ordered, and any mixing of its elements on one kind of site, as in a solid solution, would usually lower the conductivity, and greatly if their masses differ widely.", "The conductivity is a mean over directions, for the perfect lattice as it is at 0 K, whether or not that survives to this temperature.", "The force constants were fitted to the forces in 90 randomly displaced supercells, with Born charges found by perturbation theory with r²SCAN.", "The strongest bonds set the cubic forces' share, which says little of a loosely held atom.", "The carriers' medians are weighted by the heat that each mode carries, and that of the free path needn't be the product of the other two. These medians follow whichever modes still carry the heat, so more scattering can raise them.", "Branches are counted from the lowest at each wavevector.", "The phonons' mesh has 891 wavevectors, and a listed mode's share of the heat is that of all its equivalent wavevectors together. The modes nearest Γ also stand for the longer waves that the mesh misses, so their shares, and those of the lowest frequencies, depend on the mesh.", "Tunnelling between branches is in the conductivity, and is left out of the shares of the heat and of the medians.", "An element's sites are numbered in the order in which the structure lists them.", "Wavevectors q are in the reciprocal axes of the conventional cell."], "caution": "The crystal's structure or ground state is in some doubt; see the notes after the results.", "structure": {"cell": {"a": 7.751, "c": 5.824}, "sites": [["Ca", "3f", 0.3063, 0, 0], ["Ca", "3g", 0.6519, 0, 0.5], ["As", "4h", "1/3", "2/3", 0.2181], ["P", "2e", 0, 0, 0.3051]], "relaxed_in": "r²SCAN+rVV10", "starting_structure": "a calculated one, made by putting other elements into a structure from the Materials Project or the Crystallography Open Database and relaxing it with the learned potential PET-OMat"}, "values": {"conductivity_W_per_m_K": 2.4, "conductivity_by_axis_W_per_m_K": {"a": 2.2, "b": 2.2, "c": 2.6}, "isotopically_pure_conductivity_W_per_m_K": 2.4, "conductivity_in_100_nm_grains_W_per_m_K": 1.8, "conductivity_by_axis_within_one_100_nm_grain_W_per_m_K": {"a": 1.6, "b": 1.6, "c": 2.0}, "frequency_below_which_heat_is_carried_in_100_nm_grains_cm-1": {"50%": 69, "90%": 178}, "percent_of_heat_by_the_lowest_three_branches_in_100_nm_grains": 68, "lattice_thermal_diffusivity_mm2_per_s": 1.5, "isochoric_heat_capacity_MJ_per_m3_K": 1.61, "heat_carriers": {"median_free_path_nm": 20, "median_speed_km_per_s": 3.0, "median_lifetime_ps": 6.2, "percent_of_heat_capacity_that_carries_half_the_heat": 0.89}, "frequency_below_which_heat_is_carried_cm-1": {"50%": 58, "90%": 151}, "percent_of_heat_by_frequency_cm-1": {"0 to 20": 7, "20 to 40": 28, "40 to 60": 20, "60 to 80": 16, "80 to 100": 11, "100 to 120": 5, "120 to 140": 1, "140 to 160": 3, "160 to 180": 2, "180 to 200": 3, "over 200": 4}, "percent_of_heat_by_branch": {"1": 22, "2": 26, "3": 29, "4": 2, "5": 5, "6": 2, "7 to 36": 15}, "modes_that_carry_the_most_heat": [{"branch": 2, "at": "q = (1/9, 0, 1/11)", "equivalent_wavevectors": 12, "frequency_cm-1": 25, "speed_km_per_s": 3.3, "lifetime_ps": 55, "percent_of_heat": 7.9}, {"branch": 3, "at": "q = (1/9, 0, 0)", "equivalent_wavevectors": 6, "frequency_cm-1": 30, "speed_km_per_s": 5.4, "lifetime_ps": 31, "percent_of_heat": 6.9}, {"branch": 1, "at": "q = (1/9, 0, 0)", "equivalent_wavevectors": 6, "frequency_cm-1": 17, "speed_km_per_s": 3.1, "lifetime_ps": 58, "percent_of_heat": 4.3}, {"branch": 3, "at": "q = (0, 0, 1/11)", "equivalent_wavevectors": 2, "frequency_cm-1": 30, "speed_km_per_s": 5.6, "lifetime_ps": 46, "percent_of_heat": 4.0}, {"branch": 3, "at": "q = (1/9, 0, 1/11)", "equivalent_wavevectors": 12, "frequency_cm-1": 42, "speed_km_per_s": 5.3, "lifetime_ps": 6.6, "percent_of_heat": 2.5}, {"branch": 1, "at": "q = (1/9, 0, 1/11)", "equivalent_wavevectors": 12, "frequency_cm-1": 24, "speed_km_per_s": 3.1, "lifetime_ps": 14, "percent_of_heat": 1.8}, {"branch": 3, "at": "q = (1/9, 1/9, 0)", "equivalent_wavevectors": 6, "frequency_cm-1": 52, "speed_km_per_s": 5.2, "lifetime_ps": 11, "percent_of_heat": 1.8}, {"branch": 2, "at": "q = (1/9, 0, 0)", "equivalent_wavevectors": 6, "frequency_cm-1": 18, "speed_km_per_s": 3.2, "lifetime_ps": 18, "percent_of_heat": 1.4}], "heat_capacity_weighted_anharmonic_linewidth_percent_of_frequency": 3.0, "cubic_forces_at_classical_thermal_displacements_percent_of_harmonic": 29, "four_phonon_percent_of_heat_carrying_phonons_scattering": 9, "tunnelling_percent_of_conductivity": 10}, "ground_state": {"method": "r²SCAN+rVV10", "program": "dft", "energy_above_hull_meV_per_atom": 0, "magnetic_order": "none"}, "notes_on_the_results": {"notes": ["The conductivity would be 10% higher without four-phonon scattering, and unchanged in the relaxation-time approximation.", "Our own correction for the longest sound waves, which phono3py's mesh samples poorly, gives 11% of the conductivity.", "The grains' walls are taken to scatter every phonon. The conductivity in grains includes 0.23 W/(m K) of tunnelling, which was calculated again with the walls' scattering added to the modes' widths. The values by axis within one grain include tunnelling.", "Tunnelling isn't calculated again for the mean values without four-phonon scattering and with one isotope of each element, but is held at 0.23 W/(m K).", "By the fitted force constants, the lowest optical mode at Γ is 96 cm⁻¹, moving the atoms mostly along c, with 100% of its kinetic energy on As; and the lowest mode of the waves that double the cell, at M, is 68 cm⁻¹, moving the atoms mostly along c, with 79% of its kinetic energy on As and 21% on Ca (12% on Ca2). A mode can be low because its atoms are heavy, so these shares needn't show which atom is held most loosely.", "A separate calculation of its harmonic spectrum, by frozen waves, found no imaginary mode at its own wavevectors.", "The remaining notes are on the crystal's structure and ground state.", "In r²SCAN+rVV10, a gap as narrow as this crystal's is often half the real one, or less."]}, "run_times": {"this_property": ["Drawing of randomly displaced supercells: 2 s on 4 vCPUs (AMD EPYC).", "r²SCAN+rVV10 single point, 94 runs: from 14 s (36 atoms, 20 k-points) to 87 s (60 atoms, 36 k-points) on 16 vCPUs, summing to 53 min.", "r²SCAN DFPT permittivity and Born charges with their ground state (12 atoms, 96 k-points, 1,400-point k-mesh for the density and further k-points of its own for the field's response): 3.0 min on 16 vCPUs (AMD EPYC).", "phono3py and FourPhonon, phonon Boltzmann transport with three-phonon scattering and randomly sampled four-phonon processes, after a fit of force constants to given forces (12 atoms, 891 three-phonon q-points): 3.4 min on 16 vCPUs (Intel Xeon).", "Together these used 16 vCPU-hours."]}}